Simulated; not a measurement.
{"formula": "Ba7Zr(BO3)6", "space_group": "R-3", "property": "surface energy and band edges", "of": {"face": "(1 0 -1 1)", "terminations": ["Ba, with 2 O at 0.38 Å beneath it as cut", "BO, with O at 0.30 Å beneath it as cut"]}, "method": {"name": "r²SCAN on a slab, with HSE06 for the band edges that are marked so", "program": "dft", "known_error": "In our tests on ten faces, ionisation energies were on average 0.4 eV off in HSE06 and 0.8 in r²SCAN, and up to 1.1 and 1.7 too low (MgO), and seven faces' affinities 0.3 and 0.4 eV off on average, and up to 0.9 and 1.2; the surface energy is untested."}, "notes": ["The band edges are the crystal's own, and leave out the face's states in the gap, which either side may hold.", "The cut breaks 15.3 Ba–O (2.61 to 3.21 Å) and 1.5 B–O (1.42 Å) bonds per nm², for the two new faces together.", "The slab's two sides differ, so its energy and stress are their means, and any pair of numbers is in the order of the terminations.", "The slab is bare and stoichiometric. A learned potential (PET-OMat) chose its cut and starting positions, from which r²SCAN relaxed it, with its middle held. A reconstruction may have been missed.", "The remaining notes are on the crystal's structure and ground state.", "The gap in r²SCAN is typically 20 to 30% too narrow, by our tests."], "caution": "Some of these results are doubtful; see the notes after them.", "values": {"mean_surface_energy_J_per_m2": 0.76, "ionisation_energy_eV": [4.16, 5.86], "electron_affinity_eV": [-0.42, 1.28], "ionisation_energy_hse06_eV": [4.94, 6.68], "electron_affinity_hse06_eV": [-0.8, 0.94], "filled_surface_states_above_valence_top_eV": 0.52, "mean_tensile_surface_stress_averaged_over_directions_N_per_m": 0.2, "outer_atoms_move_out_from_slab_middle_A": [{"Ba": -0.26}, {"O": -0.22, "B": -0.14}]}, "structure": {"cell": {"a": 13.146, "c": 9.697}, "sites": [["Ba", "3a", 0, 0, 0], ["Ba", "18f", 0.0396, 0.4667, 0.309], ["Zr", "3b", 0, 0, 0.5], ["B", "18f", 0.0583, 0.1952, 0.248], ["O", "18f", -0.0032, 0.7459, 0.7961], ["O", "18f", 0.0382, 0.1495, 0.3839], ["O", "18f", 0.0443, 0.8656, 0.1677]], "relaxed_in": "r²SCAN", "starting_structure": "a guess, made by putting other elements into another crystal's structure, and relaxing or resizing it with learned potentials", "slab": {"atoms": 96, "thickness_A": 22.1, "surface_cell": {"a": 8.25, "b": 8.25, "gamma": 105.6}}}, "ground_state": {"method": "r²SCAN", "program": "dft", "energy_above_hull_meV_per_atom": 0, "magnetic_order": "none"}, "notes_on_the_results": {"notes": ["Relaxing moves O atoms by up to 1.3 Å, so the values are of a face that has rearranged, and may no longer end as it was cut.", "The slab's lowest empty level lies 0.9 eV below the crystal's conduction band. It isn't counted as a state of the face, since it is bound by under 0.7 eV, if at all, and so probably spreads into the vacuum."]}, "run_times": {"this_property": ["The learned potential PET-OMat, first guess at the structure, which DFT may not use (32 atoms): 9 s on 4 vCPUs (AMD EPYC).", "The learned potential PET-OMat, screening and relaxations of candidate slabs, 4 runs: from 3.7 min (at most 128 atoms, 1 face) to 27 min (at most 128 atoms, 13 faces) on 16 vCPUs (AMD EPYC), summing to 48 min.", "r²SCAN single point, 13 runs: from 17 s (64 atoms, 4 k-points, cell with vacuum) to 13 min (160 atoms, 36 k-points, cell with vacuum) on 16 vCPUs, summing to 31 min.", "r²SCAN single point, 3 runs (32 atoms): from 31 s (36 k-points) to 41 s (45 k-points) on 4 vCPUs, summing to 1.8 min.", "r²SCAN relaxation in a fixed cell, 6 runs (4 k-points, cell with vacuum): from 36 s (64 atoms, 12 steps) to 6.1 min (160 atoms, 23 steps) on 16 vCPUs, summing to 12 min.", "r²SCAN single point with band energies, 3 runs (9 k-points, cell with vacuum): from 97 s (96 atoms, bands at 17 k-points) to 5.5 min (160 atoms, bands at 14 k-points) on 16 vCPUs, summing to 9.1 min.", "r²SCAN single point with band energies (32 atoms, 3×3×3 k-mesh, bands at 1 k-point): 13 s on 4 vCPUs (Intel Xeon).", "HSE06 single point with band energies (32 atoms, 3×3×3 k-mesh, bands at 1 k-point): 28 s on 16 vCPUs (AMD EPYC).", "HSE06 single point, 2 runs (64 atoms, 4 k-points, cell with vacuum): 67 to 80 s each on 16 vCPUs (AMD EPYC).", "Together these used 28 vCPU-hours.", "These runs were for 4 cuts of its faces together."]}}